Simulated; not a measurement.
{"formula": "ZrPd3", "space_group": "P6_3/mmc", "property": "relaxed structure and ground state", "method": {"name": "PBE", "program": "VASP 6.6.1", "in_general": "The crystal is relaxed with density functional theory in VASP, a plane-wave PAW code, using PBE, a GGA functional, with spin. DFT starts from a learned potential's guess (PET-MAD or PET-OMat) where that lies near the starting structure, and from the starting structure too where the guess goes far. A few collinear magnetic orders are tried wherever a moment survives, and the relaxation keeps the starting symmetry unless such an order lowers it. All this is at 0 K, for perfectly ordered crystals, without zero-point energy, spin–orbit coupling, a Hubbard U or long-range dispersion forces. VASP gives the energies, forces and stresses, and our own optimiser moves the atoms and the cell, with the stress corrected for the finite cutoff."}, "structure": {"cell": {"a": 5.684, "c": 9.343}, "sites": [["Zr", "2a", 0, 0, 0], ["Zr", "2c", "1/3", "2/3", 0.25], ["Pd", "6g", 0.5, 0, 0], ["Pd", "6h", 0.8306, 0.6612, 0.25]], "relaxed_in": "PBE", "starting_structure": "a measured one from the Crystallography Open Database", "before_relaxation": {"space_group": "P6_3/mmc", "cell": {"a": 5.612, "c": 9.235}, "sites": [["Zr", "2a", 0, 0, 0], ["Zr", "2c", "1/3", "2/3", 0.25], ["Pd", "6g", 0.5, 0, 0], ["Pd", "6h", 0.833, 0.666, 0.25]]}}, "values": {"volume_Å3_per_atom": 16.34, "density_g_per_cm3": 10.43, "formation_energy_eV_per_atom": -0.832, "band_gap_eV": 0.0, "magnetic_order": "none"}, "measured": ["Measured at an unlisted temperature: a = 5.612 Å and c = 9.235 Å (Transactions of the Metallurgical Society of AIME 215, 976, 1959; COD 1523504). The relaxed volume is 3.8% larger. In the measured cell, the relaxed fractional coordinates put every atom within 0.03 Å of its measured place."], "notes_on_the_results": {"notes": ["Relaxed ZrPd₃: space group P6_3/mmc, 16 atoms in the primitive cell, 16.34 Å³ per atom, 10.43 g/cm³", "Neighbours: Zr1 has 12 Pd (6 at 2.84 and 6 at 2.87 Å) [cuboctahedron]. Zr2 has 12 Pd (6 at 2.84 and 6 at 2.85 Å) [anticuboctahedron]. Pd1 has 8 Pd (4 at 2.84 and 4 at 2.85 Å) and 4 Zr (2 at 2.84 and 2 at 2.85 Å) [cuboctahedron]. Pd2 has 8 Pd (2 at 2.79, 4 at 2.85 and 2 at 2.89 Å) and 4 Zr (2 at 2.84 and 2 at 2.87 Å) [anticuboctahedron].", "Formation energy: −0.832 eV per atom, from hcp Zr (space group P6_3/mmc) and fcc Pd (space group Fm-3m, ferromagnetic in PBE, unlike the real metal).", "Magnetism: no moments. No lower state came from starting with parallel spins.", "Band gap (PBE): none, so it is a metal. Its electrons could fill whole bands, but these overlap the next by at least 1.02 eV. The density of states at the Fermi level, averaged over about 0.1 eV, is 0.21 per eV per atom."]}, "run_times": {"this_calculation": ["VASP, PBE single point, 4 runs (16 atoms): from 60 s (144 k-points, light settings) to 2.2 min (32 k-points, spin-polarised, light settings) on 32 vCPUs, summing to 6.9 min.", "The learned potential PET-OMat, finite-difference Hessian to precondition DFT's relaxation (16 atoms): 8 s on 4 vCPUs (AMD EPYC).", "VASP, PBE relaxation (16 atoms, 108 k-points, 2 steps): 3.9 min on 32 vCPUs (AMD EPYC).", "VASP, PBE single point with band energies (16 atoms, 245 k-points, bands at 64 k-points): 2.8 min on 32 vCPUs (Intel Xeon).", "Together these used 7.2 vCPU-hours."]}}